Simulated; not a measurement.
{"formula": "C16H10BrNO2", "space_group": "P-1", "property": "relaxed structure and formation energy", "method": {"name": "r²SCAN+rVV10", "program": "dft", "known_error": "On molecular and organic crystals with hydrogen in our tests, none with a Hubbard U, it put 14 formation energies 0.1 eV per atom below their measured enthalpies, and made volumes 5% too small, on average. Its competing phases and elements may have used any of our builds. Put on one zero, their energies agreed within 0.13 meV per atom in nine of ten, but about one magnetic run in fifty ended in another state."}, "notes": ["The hull is built from a list of measured and predicted phases of these elements, in the same method. Most of those were relaxed by a learned potential and then loosely by DFT, which in a few left the potential's cell as it was.", "The formation energy leaves out zero-point energy, which matters with so much hydrogen.", "The cohesive energy is relative to free atoms, and not to free molecules.", "An organic compound can lie far above the hull and still keep, since its bonds change only over high barriers.", "The groups are judged by their atoms' distances, and leave out bonds to metals.", "A label such as C1 counts that element's sites, in the structure's order.", "The formation energy is relative to graphite, H₂ molecules, O₂ molecules, N₂ molecules and solid Br₂.", "Our list of phases has no other structure of this formula, so none was compared.", "In a crystal of molecules, the gap in r²SCAN+rVV10 was typically 35 to 45% narrower than by G₀W₀ in our tests."], "structure": {"cell": {"a": 7.25, "b": 7.943, "c": 12.156, "alpha": 108.86, "beta": 93.82, "gamma": 101.99}, "sites": [["C", "2i", 0.0177, 0.0773, 0.3175], ["C", "2i", 0.0421, 0.2635, 0.7674], ["C", "2i", 0.0798, 0.8869, 0.5916], ["C", "2i", 0.1373, 0.1104, 0.8874], ["C", "2i", 0.1434, 0.401, 0.8802], ["C", "2i", 0.1859, 0.5899, 0.9155], ["C", "2i", 0.1952, 0.2066, 0.3178], ["C", "2i", 0.1974, 0.3101, 0.9529], ["C", "2i", 0.2122, 0.3958, 0.363], ["C", "2i", 0.2883, 0.6874, 0.0274], ["C", "2i", 0.2948, 0.4053, 0.0648], ["C", "2i", 0.3404, 0.5966, 0.101], ["C", "2i", 0.3529, 0.1418, 0.2791], ["C", "2i", 0.3852, 0.5173, 0.3724], ["C", "2i", 0.4574, 0.5479, 0.6646], ["C", "2i", 0.4746, 0.7361, 0.7122], ["H", "2i", 0.0314, 0.7681, 0.5128], ["H", "2i", 0.0886, 0.4474, 0.3884], ["H", "2i", 0.1417, 0.6607, 0.8596], ["H", "2i", 0.322, 0.4528, 0.6568], ["H", "2i", 0.3267, 0.8359, 0.0563], ["H", "2i", 0.3354, 0.3345, 0.1216], ["H", "2i", 0.341, 0.9954, 0.2457], ["H", "2i", 0.3531, 0.7884, 0.742], ["H", "2i", 0.3949, 0.6633, 0.4086], ["H", "2i", 0.4186, 0.6756, 0.188], ["O", "2i", 0.028, 0.7137, 0.3183], ["O", "2i", 0.1662, 0.9838, 0.9149], ["N", "2i", 0.0408, 0.0915, 0.7774], ["Br", "2i", 0.3078, 0.0411, 0.5833]], "relaxed_in": "r²SCAN+rVV10", "before_relaxation": {"source": "a measured one from the Crystallography Open Database", "space_group": "P1", "cell": {"a": 7.565, "b": 8.003, "c": 12.486, "alpha": 107.36, "beta": 94.43, "gamma": 103.08}, "sites": [["C", "1a", 0, 0, 0], ["C", "1a", 0.0025, 0.2857, 0.9927], ["C", "1a", 0.0613, 0.5051, 0.2778], ["C", "1a", 0.0921, 0.1314, 0.1092], ["C", "1a", 0.1497, 0.4704, 0.1938], ["C", "1a", 0.1523, 0.3421, 0.5526], ["C", "1a", 0.2201, 0.6824, 0.6377], ["C", "1a", 0.2441, 0.3053, 0.4638], ["C", "1a", 0.2971, 0.5222, 0.7526], ["C", "1a", 0.3027, 0.8093, 0.7465], ["C", "1a", 0.3293, 0.595, 0.1926], ["C", "1a", 0.3441, 0.9965, 0.7856], ["C", "1a", 0.3497, 0.717, 0.8171], ["C", "1a", 0.3657, 0.7805, 0.2401], ["C", "1a", 0.4325, 0.0914, 0.8953], ["C", "1a", 0.4381, 0.8119, 0.9268], ["C", "1a", 0.4633, 0.518, 0.1468], ["C", "1a", 0.4795, 0.9991, 0.9659], ["C", "1a", 0.5361, 0.8891, 0.2417], ["C", "1a", 0.6337, 0.6266, 0.1485], ["C", "1a", 0.6481, 0.9556, 0.5364], ["C", "1a", 0.658, 0.1405, 0.5785], ["C", "1a", 0.6701, 0.8121, 0.1959], ["C", "1a", 0.8037, 0.8991, 0.5049], ["C", "1a", 0.8235, 0.2688, 0.5892], ["C", "1a", 0.8256, 0.8108, 0.7791], ["C", "1a", 0.8644, 0.9985, 0.8193], ["C", "1a", 0.8741, 0.7177, 0.8493], ["C", "1a", 0.9516, 0.0931, 0.9298], ["C", "1a", 0.9612, 0.8123, 0.9598], ["C", "1a", 0.9692, 0.0275, 0.5156], ["C", "1a", 0.9791, 0.2123, 0.5577], ["H", "1a", 0.0728, 0.9898, 0.4946], ["H", "1a", 0.1107, 0.6122, 0.3379], ["H", "1a", 0.1932, 0.1997, 0.4028], ["H", "1a", 0.2752, 0.8325, 0.271], ["H", "1a", 0.3125, 0.0586, 0.738], ["H", "1a", 0.4387, 0.3927, 0.1148], ["H", "1a", 0.4604, 0.2174, 0.9216], ["H", "1a", 0.4698, 0.7497, 0.9743], ["H", "1a", 0.5379, 0.8702, 0.5292], ["H", "1a", 0.5391, 0.063, 0.0398], ["H", "1a", 0.5544, 0.1781, 0.5995], ["H", "1a", 0.5607, 0.0144, 0.2737], ["H", "1a", 0.7242, 0.5746, 0.1175], ["H", "1a", 0.7671, 0.7473, 0.7049], ["H", "1a", 0.7853, 0.8854, 0.197], ["H", "1a", 0.7971, 0.776, 0.4768], ["H", "1a", 0.8301, 0.3919, 0.6172], ["H", "1a", 0.8319, 0.0609, 0.7722], ["H", "1a", 0.8481, 0.5918, 0.8223], ["H", "1a", 0.9937, 0.7499, 0.0069], ["O", "1a", 0.0027, 0.4161, 0.9619], ["O", "1a", 0.1673, 0.7095, 0.5521], ["O", "1a", 0.1702, 0.112, 0.1928], ["O", "1a", 0.3461, 0.3993, 0.7742], ["N", "1a", 0.0943, 0.3001, 0.1021], ["N", "1a", 0.2169, 0.5053, 0.6453], ["Br", "1a", 0.4692, 0.4547, 0.4569], ["Br", "1a", 0.8361, 0.3515, 0.2867]]}}, "values": {"formation_energy_eV_per_atom": -0.078, "energy_above_hull_meV_per_atom": 277, "cohesive_energy_eV_per_atom": 5.37, "band_gap_eV": 2.46, "gap_is_direct": false, "least_direct_gap_eV": 2.5, "density_g_per_cm3": 1.7, "volume_Å3_per_atom": 10.69, "magnetic_order": "none", "covalent_groups_of_non_metals_per_formula_unit": {"C16H10BrNO2": 1}, "dimensions_of_bonding": 0, "is_polar": false, "nearest_neighbours_Å": {"C–H": 1.08, "C–O": 1.21, "C–C": 1.34, "C–N": 1.41, "C–Br": 1.87}, "neighbours": {"C1": "2 C at 1.34 and 1.47 Å and 1 N at 1.42 Å", "C2 and C4": "1 O at 1.21 Å, 1 N at 1.41 Å and 1 C at 1.48 Å", "C3": "1 H at 1.08 Å, 1 C at 1.34 Å and 1 Br at 1.87 Å (C–C–Br 124°)", "C5, C7 and C8": "3 C at 1.38 to 1.48 Å", "C6, C9, C10, C11, C12, C13, C14, C15 and C16": "1 H at 1.08 Å and 2 C at 1.38 to 1.40 Å (C–C–C 117 to 121°)", "H1, H2, H3, H4, H5, H6, H7, H8, H9 and H10": "1 C at 1.08 Å", "O1 and O2": "1 C at 1.21 Å", "N": "3 C (2 at 1.41 and 1 at 1.42 Å)", "Br": "1 C at 1.87 Å"}, "lowest_mixture_of_other_formulas": [{"formula": "C", "share_of_atoms": 0.517}, {"formula": "H2O", "space_group": "R-3", "share_of_atoms": 0.2, "formation_energy_eV_per_atom": -1.067, "structure_is_from": "the Materials Project"}, {"formula": "NH4Br", "space_group": "P-43m", "share_of_atoms": 0.2, "formation_energy_eV_per_atom": -0.6, "structure_is_from": "the Materials Project"}, {"formula": "CH4", "space_group": "I-43m", "share_of_atoms": 0.083, "formation_energy_eV_per_atom": -0.258, "structure_is_from": "the Materials Project"}], "energy_above_that_mixture_meV_per_atom": 277}, "measured": ["The calculation began from the structure of COD 7112013 (Chem.Commun., 2014, doi:10.1039/c3cc49572h)."], "notes_on_the_results": {"notes": ["DFT reaches this structure both by itself and after a learned potential has taken the relaxation's first steps. No distortion of lower symmetry was looked for, except any that an order of spins or orbitals brings, so the crystal may be unstable against one.", "Its volume ends 8% smaller than in the measured structure from which it began. The calculation leaves out thermal and zero-point expansion.", "The crystal's relaxation began in space group P1 with 60 atoms in the primitive cell, and ended within 0.03 Å of the higher symmetry of space group P-1.", "The strongest bonds, judged by their lengths, form separate C₁₆H₁₀O₂NBr groups, and the shortest contact between those is H–H at 2.22 Å. Between atoms other than H it is C–O at 3.12 Å.", "No moments survive from a start with parallel spins.", "The band gap is indirect, from the zone-boundary point k = (0, 0, 0.5) to the zone-boundary point k = (0.5, −0.5, 0.5). The least direct gap lies at a point near k = (0.18, −0.43, 0.45). Here k is in the reciprocal axes of the conventional cell."]}, "run_times": {"relaxation_and_ground_state": ["The learned potential PET-MAD, first guess at the structure, which DFT may not use (60 atoms): 49 s on 4 vCPUs (AMD EPYC).", "r²SCAN+rVV10 single point, 2 runs (60 atoms, 18 k-points, spin-polarised): 46 to 49 s each on 16 vCPUs (Intel Xeon).", "r²SCAN+rVV10 relaxation, 5 runs (60 atoms): from 16 s (12 k-points, 9 steps) to 2.1 min (18 k-points, 14 steps) on 16 vCPUs, summing to 4.1 min.", "r²SCAN+rVV10 single point with band energies, 3 runs (60 atoms, 18 k-points): from 43 s (bands at 30 k-points) to 81 s (bands at 96 k-points) on 16 vCPUs (Intel Xeon), summing to 2.9 min.", "Together these used 2.3 vCPU-hours."]}}